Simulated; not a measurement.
{"material": "AlN with Ca on 16.7% of the cation sites and Ge on 16.7% of the cation sites, stress-free", "wanted": "its permittivity, stiffness and piezoelectric constants", "series": ["AlN with 8 Ca on cation sites and 8 X on cation sites, in a cell of 48 formula units, stress-free: the element X changes", "AlN with 8 X on cation sites and 8 Ge on cation sites, in a cell of 48 formula units, stress-free: the element X changes", "AlN with n Ca on cation sites and n Ge on cation sites, in a cell of 48 formula units, stress-free: the number n changes"], "method": "Plane-wave PAW DFT in our DFT code, at 0 K, in a neutral periodic cell of 48 formula units, Al32Ca8Ge8N48, with a smooth cutoff centred at 570 eV (510 in HSE06). Structures were searched with the learned potential PET-MAD, and relaxed on the forces of r²SCAN+rVV10. The cations are in one fixed quasi-random arrangement. The cell's a and c are relaxed, and it keeps its hexagonal shape. Values in r²SCAN, PBEsol, LDA and HSE06 are each relaxed again in that functional, on its own lattice. Gaps are between the last filled and the first empty level on four k-points that include Γ, after a search for lower electronic states. Optical permittivities and Born charges are by perturbation theory, on k-points that our DFT code refines. The ions' harmonic response, the stiffness and the Berry phases are by finite differences on the k-point (¼, ¼, ¼), and in HSE06 on those four points.", "definitions": "Permittivities are relative and at fixed strain, stiffnesses are at fixed field, and piezoelectric constants are the proper ones. All are those of one domain, with no part from moving walls, hopping defects or a change of phase. Axis 3 is c, from a cation to the anion that it bonds along c, and the tensors are averaged about it. d33f = e33/C33 and e31f = e31 − e33·C13/C33 are a clamped film's, kt² = e33²/(e33² + ε₀·ε33·C33), and the sound speed is the longitudinal one at open circuit. The effective polar frequency is that at which one vibration with all the Born charges' strength would give the ions' part of the permittivity. The shifts are means along axis 3, for a field or a strain along it, and linearity is tested only there. Coordinations are Hoppe's effective ones.", "known_errors": ["Mean errors of r²SCAN+rVV10 against measurements at room temperature, with marks that were set beforehand: undoped wurtzites' stiffness, 5% on 15 values (mark 10%); undoped wurtzites' piezoelectric constants, 17% on 6 values (mark 20%); undoped wurtzites' static permittivity, 8% on 5 values (mark 15%); AlScN's stiffness, 5% on 14 values (mark 10%) and 8% on 6 changes with doping (mark 50%); AlScN's piezoelectric constants e, 10% on 11 values (mark 20%) and 22% on 2 changes with doping (mark 50%); AlScN's piezoelectric constants d, 13% on 7 values (mark 30%); d33 in wurtzite alloys other than AlScN, 57% on 4 values (mark 30%), which misses; their gain in d33, 37% on 6 changes with doping (mark 50%); AlN alloys' coupling, 36% on 7 values (mark 30%) and 65% on 2 changes with doping (mark 50%), which misses; AlN alloys' sound speed, 6% on 5 values (mark 7%) and 20% on 3 changes with doping (mark 50%); AlN alloys' static permittivity, 19% on 8 values (mark 20%); wurtzites' optical permittivity, 12% on 11 values (mark 10%) and 37% on 5 changes with doping (mark 50%), which misses.", "For AlN and its alloys alone, the sizes were off by these amounts: static permittivity −35 to +15% (9 values); constants e −13 to +24% (14 values); constants d −22 to +28% (9 values); coupling −4 to +94% (7 values); stiffness −16 to +14% (19 values); optical permittivity −6 to −3% (3 values).", "Most alloys' measured values are films' or resonators', and laboratories differ by up to about half, so that error may not all be the method's. Strained films, GaN's piezoelectric constants and hosts other than AlN, GaN and ZnO weren't checked against measurements.", "Against denser k-meshes, in three alloys, the semilocal permittivities, stiffnesses and e33 moved by 0.2% at most, and the shears' e by under 2%.", "In 8 polar cells VASP, along our DFT code's patterns of shifts, differed on average by 12.6% in the ions' part of ε33, 1.2% in e33 and 0.3% in C33.", "In 12 nitride alloys, the standard deviation between two or three quasi-random arrangements was 0 to 8% in e33, 1 to 12% in d33f and 0 to 5% in ε33."], "phases": {"wurtzite": {"static_permittivity_33": {"r²SCAN+rVV10": 10.47, "r²SCAN": 10.57, "PBEsol": 11.21, "LDA": 10.88, "HSE06": 10.43}, "static_permittivity_11": {"r²SCAN+rVV10": 9.2, "r²SCAN": 9.23, "PBEsol": 9.81, "LDA": 9.57, "HSE06": 9.03}, "optical_permittivity_33": {"r²SCAN+rVV10": 4.82, "r²SCAN": 4.8, "PBEsol": 5.29, "LDA": 5.18, "HSE06": 4.62}, "optical_permittivity_11": {"r²SCAN+rVV10": 4.7, "r²SCAN": 4.68, "PBEsol": 5.13, "LDA": 5.04, "HSE06": 4.51}, "e33_C_per_m2": {"r²SCAN+rVV10": 1.16, "r²SCAN": 1.09, "PBEsol": 1.24, "LDA": 1.33, "HSE06": 1.11}, "e31_C_per_m2": {"r²SCAN+rVV10": -0.55, "r²SCAN": -0.53, "PBEsol": -0.57, "LDA": -0.6, "HSE06": -0.55}, "e15_C_per_m2": {"r²SCAN+rVV10": -0.36, "r²SCAN": -0.34, "PBEsol": -0.38, "LDA": -0.4, "HSE06": -0.35}, "d33_pm_per_V": {"r²SCAN+rVV10": 5.7, "r²SCAN": 5.4, "PBEsol": 6.8, "LDA": 7.0, "HSE06": 5.6}, "d31_pm_per_V": {"r²SCAN+rVV10": -2.6, "r²SCAN": -2.5, "PBEsol": -3.1, "LDA": -3.1, "HSE06": -2.6}, "d15_pm_per_V": {"r²SCAN+rVV10": -4.1, "r²SCAN": -3.9, "PBEsol": -4.7, "LDA": -4.8, "HSE06": -3.9}, "d33f_pm_per_V": {"r²SCAN+rVV10": 3.94, "r²SCAN": 3.72, "PBEsol": 4.55, "LDA": 4.65, "HSE06": 3.81}, "e31f_C_per_m2": {"r²SCAN+rVV10": -0.95, "r²SCAN": -0.9, "PBEsol": -1.03, "LDA": -1.1, "HSE06": -0.94}, "thickness_coupling_kt2_percent": {"r²SCAN+rVV10": 4.7, "r²SCAN": 4.1, "PBEsol": 5.4, "LDA": 6.0, "HSE06": 4.4}, "C33_GPa": {"r²SCAN+rVV10": 294, "r²SCAN": 292, "PBEsol": 272, "LDA": 286, "HSE06": 292}, "C11_GPa": {"r²SCAN+rVV10": 303, "r²SCAN": 302, "PBEsol": 284, "LDA": 298, "HSE06": 305}, "C12_GPa": {"r²SCAN+rVV10": 126, "r²SCAN": 123, "PBEsol": 121, "LDA": 129, "HSE06": 125}, "C13_GPa": {"r²SCAN+rVV10": 101, "r²SCAN": 99, "PBEsol": 99, "LDA": 106, "HSE06": 101}, "C44_GPa": {"r²SCAN+rVV10": 87, "r²SCAN": 88, "PBEsol": 81, "LDA": 84, "HSE06": 89}, "sound_speed_along_c_km_per_s": {"r²SCAN+rVV10": 9.17, "r²SCAN": 9.13, "PBEsol": 8.88, "LDA": 9.02, "HSE06": 9.13}, "gap_eV": {"r²SCAN+rVV10": 2.09, "r²SCAN": 2.09, "PBEsol": 1.63, "LDA": 1.8, "HSE06": 2.96}, "lattice_constants_A": {"r²SCAN+rVV10": [3.214, 5.138], "r²SCAN": [3.219, 5.147], "PBEsol": [3.22, 5.142], "LDA": [3.194, 5.097], "HSE06": [3.215, 5.136]}, "what_explains_them_in_r²SCAN+rVV10": {"c_over_a": 1.599, "mean_u": 0.3824, "least_and_most_buckling_of_a_column_A": [0.2, 0.75], "volume_per_cation_site_A3": 22.97, "density_g_per_cm3": 3.67, "by_element": {"Al": {"coordination": 3.8, "bond_A": 1.898, "bader_charge_e": 2.49, "born_charge_11_33_e": [2.59, 2.69], "shift_against_N_pm_per_MV_per_cm": 0.25, "shift_against_N_pm_per_percent_of_strain": 0.68}, "Ca": {"coordination": 4.0, "bond_A": 2.257, "bader_charge_e": 1.43, "born_charge_11_33_e": [2.17, 2.22], "shift_against_N_pm_per_MV_per_cm": 0.33, "shift_against_N_pm_per_percent_of_strain": 2.15}, "Ge": {"coordination": 3.8, "bond_A": 1.878, "bader_charge_e": 2.03, "born_charge_11_33_e": [3.05, 3.15], "shift_against_N_pm_per_MV_per_cm": 0.25, "shift_against_N_pm_per_percent_of_strain": 0.71}, "N": {"coordination": 3.5, "bond_A": 1.905, "bader_charge_e": -2.24, "born_charge_11_33_e": [-2.6, -2.69]}}, "largest_shear_stress_that_the_held_shape_leaves_GPa": 1.0, "effective_polar_frequency_11_33_per_cm": [575, 531], "ions'_part_of_the_permittivity_33": {"linear": 5.65, "between fields of ±1 MV/cm": 5.65}, "with_the_ions_clamped": {"e33_C_per_m2": -0.5, "C33_GPa": 409}, "ions'_part_of_e33_C_per_m2": {"linear": 1.65, "between strains of ±0.5%": 1.65}}}}, "changes": {"from": "AlN, stress-free", "the wurtzite phase's static permittivity along c": {"r²SCAN+rVV10": 1.32, "r²SCAN": 1.4, "PBEsol": 1.42, "LDA": 1.35, "HSE06": 1.28, "methods_agree_on_the_sign": "yes"}, "the wurtzite phase's e33, in C/m²": {"r²SCAN+rVV10": -0.35, "r²SCAN": -0.37, "PBEsol": -0.35, "LDA": -0.31, "HSE06": -0.42, "methods_agree_on_the_sign": "yes"}, "the wurtzite phase's d33 with its plane clamped, in pm/V": {"r²SCAN+rVV10": 0.02, "r²SCAN": -0.09, "PBEsol": 0.07, "LDA": 0.22, "HSE06": -0.21, "methods_agree_on_the_sign": "no"}, "the wurtzite phase's thickness coupling kt², in %": {"r²SCAN+rVV10": -2.1, "r²SCAN": -2.3, "PBEsol": -2.2, "LDA": -1.9, "HSE06": -2.7, "methods_agree_on_the_sign": "yes"}, "the wurtzite phase's C33, in GPa": {"r²SCAN+rVV10": -90, "r²SCAN": -92, "PBEsol": -82, "LDA": -85, "HSE06": -89, "methods_agree_on_the_sign": "yes"}}, "r²SCAN+rVV10_structure_of_the_wurtzite_phase": {"cell_A": [[9.641, 0.0, 0.0], [0.0, 11.132, 0.0], [0.0, 0.0, 10.275]], "fractional_positions": {"Al": "0.9959 0.0024 0.9980; 0.1708 0.2443 0.0022; 0.0027 0.1568 0.2478; 0.9963 0.0012 0.5006; 0.1614 0.2565 0.5025; 0.9977 0.1694 0.7475; 0.1591 0.4170 0.7426; 0.9881 0.6693 0.2565; 0.1615 0.9180 0.2507; 0.9974 0.5001 0.5098; 0.9937 0.6642 0.7450; 0.1535 0.9107 0.7493; 0.3308 0.1609 0.2542; 0.5018 0.4186 0.2515; 0.5034 0.2538 0.4933; 0.3326 0.5015 0.0158; 0.5024 0.7336 0.9994; 0.5103 0.9196 0.2603; 0.5164 0.7519 0.4991; 0.5146 0.9026 0.7469; 0.8398 0.2541 0.9925; 0.6696 0.1650 0.2564; 0.6706 0.0015 0.5019; 0.8358 0.2457 0.5006; 0.6698 0.1728 0.7388; 0.8382 0.4157 0.7438; 0.6673 0.4957 0.0039; 0.8298 0.9208 0.2629; 0.6718 0.4997 0.5016; 0.8304 0.7551 0.5099; 0.6743 0.6626 0.7451; 0.8378 0.9272 0.7440", "Ca": "0.1618 0.4062 0.2435; 0.3368 0.9875 0.9875; 0.3345 0.9964 0.4943; 0.3339 0.1592 0.7364; 0.5089 0.4179 0.7583; 0.3368 0.6914 0.7537; 0.6593 0.0145 0.9905; 0.8220 0.7611 0.9837", "Ge": "0.9996 0.4981 0.9962; 0.1625 0.7423 0.0043; 0.1484 0.7513 0.4997; 0.5013 0.2598 0.0097; 0.3362 0.6678 0.2517; 0.3266 0.4958 0.5073; 0.8330 0.4148 0.2507; 0.6725 0.6677 0.2580", "N": "0.9940 0.9937 0.1891; 0.1654 0.2166 0.1804; 0.9999 0.1660 0.4347; 0.1597 0.4245 0.4575; 0.0055 0.0079 0.6835; 0.1401 0.2621 0.6833; 0.0054 0.1704 0.9379; 0.1658 0.4162 0.9554; 0.9711 0.5146 0.1795; 0.1619 0.7446 0.1952; 0.9924 0.6608 0.4416; 0.1359 0.9003 0.4289; 0.9970 0.5019 0.6938; 0.1321 0.7567 0.6741; 0.0202 0.6506 0.9313; 0.1363 0.8922 0.9385; 0.3367 0.9905 0.2245; 0.5053 0.2505 0.1993; 0.3294 0.1977 0.4341; 0.5005 0.4275 0.4397; 0.3325 0.9553 0.7181; 0.5227 0.2429 0.6650; 0.3445 0.1904 0.9533; 0.4969 0.4218 0.9837; 0.3516 0.5127 0.1999; 0.5065 0.7463 0.1964; 0.3282 0.6705 0.4411; 0.5303 0.9032 0.4364; 0.3130 0.4992 0.6821; 0.5366 0.7503 0.6708; 0.3261 0.6631 0.9766; 0.5165 0.8760 0.9250; 0.6708 0.0037 0.2118; 0.8361 0.2546 0.1862; 0.6727 0.1701 0.4373; 0.8373 0.4143 0.4343; 0.6700 0.0051 0.6895; 0.8370 0.2521 0.6867; 0.6655 0.2105 0.9265; 0.8393 0.4198 0.9387; 0.6719 0.5009 0.1971; 0.8277 0.7546 0.2125; 0.6732 0.6607 0.4378; 0.8351 0.9176 0.4503; 0.6992 0.5093 0.6757; 0.8358 0.7540 0.6984; 0.6417 0.6391 0.9270; 0.8487 0.9439 0.9176"}}, "run_times": ["one phase's search with PET-MAD, and its r²SCAN+rVV10 relaxations in our DFT code, 2 runs (96 atoms): 150 to 301 s each on 8 vCPUs (AMD EPYC, Intel Xeon).", "r²SCAN+rVV10 relaxations and responses to fields and strains, for 1 phase, in our DFT code (96 atoms): 859 s on 16 vCPUs (AMD EPYC).", "the phases relaxed again in r²SCAN, in our DFT code, with steps from PET-MAD (96 atoms): 47 s on 8 vCPUs (Intel Xeon).", "r²SCAN relaxations and responses to fields and strains, for 1 phase, in our DFT code (96 atoms): 1,044 s on 16 vCPUs (Intel Xeon).", "the phases relaxed again in PBEsol, in our DFT code, with steps from PET-MAD (96 atoms): 49 s on 8 vCPUs (AMD EPYC).", "PBEsol relaxations and responses to fields and strains, for 1 phase, in our DFT code (96 atoms): 1,372 s on 16 vCPUs (Intel Xeon).", "the phases relaxed again in LDA, in our DFT code, with steps from PET-MAD (96 atoms): 50 s on 8 vCPUs (Intel Xeon).", "LDA relaxations and responses to fields and strains, for 1 phase, in our DFT code (96 atoms): 472 s on 16 vCPUs (Intel Xeon).", "HSE06 relaxations and responses to fields and strains, for 1 phase, in our DFT code (96 atoms): 4,621 s on 16 vCPUs (AMD EPYC)."]}